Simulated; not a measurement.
{"formula": "Mg3ZrPd4", "space_group": "P4/mmm", "property": "optical response and colour of a metal", "method": {"name": "r²SCAN", "program": "dft", "known_error": "In our tests on 21 metals, its reflectance near 633 nm missed the measured one by 4 percentage points in the median, but by 19 to 28 in copper, TiN and AuAl₂, and in an earlier test by 38 in VN."}, "notes": ["The spectrum is that of independent particles, without local fields or spin–orbit coupling. The free electrons' damping isn't calculated, but taken as 0.1 eV. The transitions between bands are smeared by 0.1 eV, and their lifetimes, which would smooth peaks and dips, are left out.", "A reflectance is a flat surface's at normal incidence, and the colour is that of its mirror reflection in daylight. They and ε are means over polarisations. The film is free-standing and has that mean ε, and the sunlight is AM1.5G. The sphere is far smaller than the wavelength, and a value for a range is a mean over photon energy.", "The lowest plasmon is taken as the first energy at which ε₁ rises through zero with an ε₂ under 2, or under 5 if that zero is sharp. The strongest peak of energy loss can lie far higher. Over 8 eV ε₁ often grazes zero, so the plasmon can be many eV wide, and another zero could have counted. Its energy hasn't been tested against measurement."], "values": {"unscreened_plasma_energy_of_free_electrons_eV": 5.28, "least_unscreened_plasma_energy_over_polarisations_eV": 4.88, "polarisation_of_plasmon_and_onset": "across c", "lowest_plasmon_eV": 12.02, "interband_onset_eV": null, "reflectance_percent": {"450 nm": 51, "550 nm": 57, "633 nm": 64, "650 nm": 66}, "permittivity_at_633_nm": {"ε1": -8.2, "ε2": 10}, "interband_ε2": {"0.5 eV": 118, "0.75 eV": 55, "1 eV": 30, "1.25 eV": 21, "1.5 eV": 14, "2 eV": 10, "3 eV": 8.1, "5 eV": 6.1}, "plasmonic_quality_−ε1/ε2_at_633_nm": 0.79, "colour_CIELAB": {"L*": 81, "a*": 2, "b*": 6, "C*": 7}, "sunlight_absorbed_by_an_opaque_piece_percent": 30, "daylight_through_a_10_nm_film_percent": 37, "width_of_hyperbolic_range_eV": 0.0, "absorption_of_a_small_sphere_in_water_um2_per_um3": {"400 to 700 nm": 27, "700 to 1350 nm": 4.1}, "mean_interband_ε2_from_800_to_2500_nm": 41}, "structure": {"cell": {"a": 3.117, "c": 13.494}, "sites": [["Mg", "1a", 0, 0, 0], ["Mg", "2g", 0, 0, 0.2392], ["Zr", "1b", 0, 0, 0.5], ["Pd", "2h", 0.5, 0.5, 0.1192], ["Pd", "2h", 0.5, 0.5, 0.3619]], "relaxed_in": "r²SCAN", "starting_structure": "a calculated one from the Alexandria database"}, "ground_state": {"method": "r²SCAN", "program": "dft", "energy_above_hull_meV_per_atom": 15, "magnetic_order": "none"}, "notes_on_the_results": {"notes": ["The free electrons' plasma energy is 5.28 eV (5.5 across c and 4.9 along c). The plasmon is given for light polarised across c, where the crystal conducts best. That polarisation's ε₁ first rises through zero at 9.20 eV, but with an ε₂ of 2.2 that is too damped to count as a plasmon. With such a loss a zero counts only if its width is under a fifth of its energy, and this one's width is 7.99 eV. The lowest zero that is sharp, or has little loss, is the plasmon at 12.02 eV.", "For light polarised across c, the ε₂ of the transitions between bands is already over 1 at 0.3 eV, the lowest energy that is looked at, so no onset is given. A clear window, in which it stays under 1 just above the plasmon, is looked for only where the plasmon lies under 5 eV.", "At 633 nm, depending on the polarisation, it reflects 61% across c and 70% along c, a contrast of 8 points by the unrounded values.", "The absorption of a small sphere of it in water has no strong, clear peak between 0.5 and 5 eV, but rises to 75 μm² per μm³ by 5 eV. The sphere's plasmon needs ε₁ near −3.5 and a small ε₂.", "From 3.59 eV to 4.00 eV, ε₁ is negative for one polarisation and positive for another, and that is the widest of several such stretches. But to count as hyperbolic it has to be larger in size than ε₂ in both, and no such range is 0.05 eV wide. Within that stretch it comes nearest at 3.92 eV, where ε is −1.2 + 8.8i across c and 0.98 + 7.5i along c."]}, "run_times": {"this_property": ["r²SCAN single point with independent-particle optics (8 atoms, 484 k-points, 242-point k-mesh for the optics, 125 bands, k·p interpolation between the k-points): 96 s on 4 vCPUs (AMD EPYC)."]}}